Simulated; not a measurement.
{"formula": "CaAuBi", "space_group": "F-43m", "property": "Seebeck coefficient against doping and temperature", "of": {"carriers": "holes"}, "method": {"name": "Boltzmann equation at a constant relaxation time, on HSE06's bands with spin–orbit coupling, as our own script fitted them to its levels and r²SCAN's", "program": "The DFT code and BoltzTraP2 26.3.1", "known_error": "In our tests on five undoped semimetals at 300 K, it had the wrong sign in two, and missed the measured coefficients by 8 to 79 μV/K, while it gave another, Fe₂VAl, a false gap of about 1 eV. In later tests with the DFT code on ScAs and WSi₂, whose bands overlap by over 1 eV, it had the right signs, and missed their small coefficients by up to 7 μV/K. Our only test on a doped crystal whose bands overlap by over 0.1 eV in r²SCAN was Cu₃SbSe₄, which is really a semiconductor, and there it missed measured coefficients by up to 370 μV/K."}, "notes": ["BoltzTraP2 interpolated the bands from 629 k-points that symmetry leaves distinct, and misses further points near the edges by about 1 meV.", "Each mass is that of one parabolic band with as many holes and the same conductivity or Seebeck coefficient. Those are of the holes alone, and count the undoped crystal's own among them.", "While one sign of carrier conducts, the coefficient depends on how the relaxation time changes with energy, and not on its length. The second set of values has scattering in proportion to the density of states, which in doped crystals missed measurements by more, nearly always falling short, and sometimes had the wrong sign. Among undoped semimetals it had the measured sign in CoSi, NbP, NbAs, TaAs and ScAs, but on r²SCAN's bands not in Fe₂VAl.", "Doping only moves the Fermi level in the static crystal's bands, which is crude at 10²¹ per cm³. Phonon drag and polarons are left out, and whether the crystal can be so doped or so heated isn't calculated."], "caution": "Some of these results are doubtful; see the notes after them.", "values": {"net_doping_per_cm3": [1e+18, 1e+19, 1e+20, 1e+21], "seebeck_coefficient_microvolt_per_K": {"300 K": [-41, -42, -44, 11], "600 K": [-65, -65, -61, 22], "900 K": [-77, -76, -69, 33]}, "seebeck_coefficient_with_scattering_by_density_of_states_microvolt_per_K": {"300 K": [-18, -17, 1, -3], "600 K": [-8, -7, 8, -5], "900 K": [-3, -2, 5, -7]}, "conductivity_over_relaxation_time_1e18_per_ohm_m_s": {"300 K": [57, 56, 46, 64], "600 K": [58, 57, 49, 64], "900 K": [61, 60, 53, 64]}, "undoped_seebeck_coefficient_microvolt_per_K": {"300 K": -41, "600 K": -65, "900 K": -77}, "undoped_seebeck_coefficient_with_scattering_by_density_of_states_microvolt_per_K": {"300 K": -18, "600 K": -8, "900 K": -3}, "undoped_conductivity_over_relaxation_time_1e18_per_ohm_m_s": {"300 K": 57, "600 K": 58, "900 K": 61}, "undoped_carriers_of_each_sign_per_cm3": {"300 K": 1.9e+20, "600 K": 2e+20, "900 K": 2.2e+20}, "fermi_level_below_the_valence_band_top_eV": {"300 K": [0.66, 0.67, 0.7, 1.21], "600 K": [0.67, 0.68, 0.71, 1.2], "900 K": [0.69, 0.69, 0.73, 1.19]}, "conductivity_mass_in_electron_masses": {"300 K": [0.25, 0.25, 0.25, 0.44], "600 K": [0.25, 0.26, 0.26, 0.44], "900 K": [0.27, 0.27, 0.28, 0.44]}, "seebeck_mass_in_electron_masses": {"300 K": [0.26, 0.26, 0.27, 0.35], "600 K": [0.25, 0.25, 0.26, 0.37], "900 K": [0.25, 0.25, 0.26, 0.38]}, "highest_power_factor_over_relaxation_time_1e10_W_per_m_K2_s": {"300 K": 0.83, "600 K": 3.1, "900 K": 6.7}, "doping_at_that_power_factor_per_cm3": {"300 K": 6e+20, "600 K": 1e+21, "900 K": 1e+21}, "seebeck_coefficient_at_that_power_factor_microvolt_per_K": {"300 K": 13, "600 K": 22, "900 K": 33}, "overlap_of_these_bands_eV": 0.75}, "structure": {"cell": {"a": 6.866}, "sites": [["Ca", "4a", 0, 0, 0], ["Au", "4c", 0.25, 0.25, 0.25], ["Bi", "4b", 0.5, 0.5, 0.5]], "relaxed_in": "r²SCAN+rVV10", "starting_structure": "a measured one from the Crystallography Open Database"}, "ground_state": {"method": "r²SCAN+rVV10", "program": "dft", "energy_above_hull_meV_per_atom": 0, "magnetic_order": "none"}, "notes_on_the_results": {"notes": ["The bands are r²SCAN's, corrected by a fit to HSE06's own levels at 52 k-points. Near the edges the fit misses a point that is left out of it by about 6 meV, on average.", "The bands have an overlap of 0.75 eV, against an overlap of 0.82 eV in r²SCAN with spin–orbit coupling. A narrow gap or an overlap can change much with the method, and these results with it.", "Within 0.3 eV of their top, the valence bands have maxima at Γ (one valley).", "If the real crystal has a gap, even HSE06 may leave it too narrow or closed, since the structure was relaxed without one, which can move the bonds that set it.", "The undoped crystal's own electrons and holes change the coefficient by 10 μV/K or more up to 10²⁰ per cm³ at 300 K, up to 10²⁰ at 600 K and up to 10²⁰ at 900 K, and the second set's often at heavier doping and lower temperature too. Those values, of which some even have their sign reversed, hang on the overlap, and on giving electrons and holes the same relaxation time.", "The undoped values hang on the overlap, and the coefficient above all on the assumption that electrons and holes have the same relaxation time.", "The highest power factor is sought among the dopings of 10¹⁷ to 10²¹ per cm³ that give the coefficient the carriers' own sign, and leave the Fermi level within 0.5 eV of the overlap. At 600 and 900 K it is still rising at one of those limits. At 300, 600 and 900 K its coefficient is under 100 μV/K in size, so the carriers' own conduction of heat would leave a poor thermoelectric.", "The remaining notes are on the crystal's structure and ground state.", "Learned potentials relaxed some other structures of this formula and put them higher, and DFT didn't calculate them, so one may still be lower."]}, "run_times": {"this_property": ["r²SCAN single point, 2 runs (3 atoms): 6 s (5×5×5 k-mesh) and 13 s (14×14×14 k-mesh) on 4 vCPUs (AMD EPYC).", "r²SCAN single point with band energies, 3 runs (3 atoms, 8×8×8 k-mesh): from 7 s (bands at 9 k-points) to 13 s (bands at 299 k-points) on 4 vCPUs (AMD EPYC), summing to 31 s.", "r²SCAN+SOC single point with band energies, 5 runs (3 atoms, 9×9×9 k-mesh): from 15 s (bands at 10 k-points) to 21 s (bands at 35 k-points) on 4 vCPUs (AMD EPYC), summing to 90 s.", "r²SCAN+SOC single point with band energies, 3 runs (3 atoms, 9×9×9 k-mesh): from 13 s (bands at 143 k-points) to 23 s (bands at 247 k-points) on 16 vCPUs (AMD EPYC), summing to 55 s.", "Gaussian-process model of a hybrid's correction to the bands, 3 runs: 2 to 3 s each on 4 vCPUs (AMD EPYC), summing to 8 s.", "HSE06+SOC single point with band energies, 2 runs (3 atoms, 5×5×5 k-mesh, light settings): 2.9 min (bands at 19 k-points) and 4.3 min (bands at 23 k-points) on 16 vCPUs (AMD EPYC).", "BoltzTraP2, band interpolation and Boltzmann transport (3 atoms, 12 bands, 629 irreducible k-points): 30 s on 4 vCPUs (AMD EPYC).", "BoltzTraP2, band interpolation and search for valleys (3 atoms, 12 bands, 629 irreducible k-points): 28 s on 4 vCPUs (AMD EPYC).", "Together these used 2.4 vCPU-hours."]}}